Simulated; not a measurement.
{"formula": "TaVRh2", "space_group": "P4/mmm", "property": "electric field gradients and quadrupole couplings", "method": {"name": "r²SCAN", "program": "dft", "known_error": "In our tests on 74 crystals, none a known magnet or with a U, 83 quadrupole couplings lay typically 10% from the measured ones, but small ones can be far off, and in four salts with nearly degenerate d orbitals Fe's Mössbauer splittings were mostly 1.6 to 3 times too large."}, "notes": ["The gradients are for atoms at rest. Vzz is the tensor's principal value of largest size. A coupling is the size of eQVzz/h, for the isotope's tabulated quadrupole moment Q (Stone, IAEA, INDC(NDS)-0833, 2021).", "Spin–orbit coupling is left out, which can move the gradients at and beside Ta. In our tests it moved some heavy elements' by next to nothing, and Bi's in Bi₂Se₃ by over half.", "The remaining notes are on the crystal's structure and ground state.", "r²SCAN can give a metal moments that are too large, or that the real one lacks, and can choose the wrong order."], "caution": "Some of these results are doubtful; see the notes after them.", "values": {"sites": {"Ta": {"Vzz_1e21_V_per_m2": -3.61, "asymmetry": 0.22, "isotope": "181Ta", "quadrupole_coupling_size_MHz": 276, "highest_NQR_line_MHz": 59.0}, "V": {"Vzz_1e21_V_per_m2": 0.73, "asymmetry": 0.8, "Vzz_axis": "at right angles to c", "isotope": "51V", "quadrupole_coupling_size_MHz": 0.917, "highest_NQR_line_MHz": 0.183}, "Rh": {"Vzz_1e21_V_per_m2": 3.18, "asymmetry": 0.36}}}, "structure": {"cell": {"a": 3.985, "c": 3.711}, "sites": [["Ta", "1a", 0, 0, 0], ["V", "1c", 0.5, 0.5, 0], ["Rh", "2e", 0, 0.5, 0.5]], "relaxed_in": "r²SCAN", "starting_structure": "a calculated one from the Alexandria database"}, "ground_state": {"method": "r²SCAN", "program": "dft", "energy_above_hull_meV_per_atom": 32, "magnetic_order": "antiferromagnetic"}, "notes_on_the_results": {"notes": ["By Löwdin's projections, V's d orbitals hold 3.80 electrons, and dxy + dx²−y² − (dxz + dyz)/2 − dz² is +0.04, with z along the axis of Vzz. These counts move charge from anions to cations, so they compare only between sites with like neighbours, and to about 0.03 electron. A positive imbalance makes Vzz more positive, but uneven p orbitals, which aren't counted, often outweigh it.", "At Ta and Rh, a coarser mesh of k-points may change the gradient by up to a quarter, or by 0.04 × 10²¹ V/m² where it is small.", "The gradients are those of the magnetic state, whose order, uneven filling of the orbitals or slight distortion can give a site a gradient or an asymmetry that the structure's symmetry forbids. Where it makes a site's atoms differ, the largest is given. Vzz runs from −2.44 to +3.18 at Rh. An NQR line leaves out the hyperfine field of that order, which would split it.", "Where the asymmetry is near 1, Vzz's sign and axis say little.", "The remaining notes are on the crystal's structure and ground state.", "In its magnetic order, a distortion strains the crystal by up to 0.8%, which is averaged out in the structure that is given."]}, "run_times": {"this_property": ["r²SCAN single point with electric field gradients, 2 runs (8 atoms, spin-polarised): 33 s (1,584 k-points) and 39 s (3,380 k-points) on 16 vCPUs.", "r²SCAN single point (8 atoms, 800 k-points, spin-polarised): 21 s on 16 vCPUs (AMD EPYC).", "Together these used 25 vCPU-minutes."]}}